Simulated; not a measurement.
{"formula": "Rb(H2SeO3)(HSeO3)", "space_group": "P2_12_12_1", "property": "relaxed structure and ground state", "method": {"name": "r²SCAN+D4", "program": "dft", "in_general": "The crystal is relaxed with density functional theory in a plane-wave PAW code, using r²SCAN+D4, with spin. That is r²SCAN, a meta-GGA functional, with the D4 correction for dispersion forces. DFT starts from a learned potential's guess (PET-MAD or PET-OMat) where that lies near the starting structure, and from the starting structure too where the guess goes far. A few collinear magnetic orders are tried wherever a moment survives, and the relaxation keeps the starting symmetry unless such an order lowers it. All this is at 0 K, for perfectly ordered crystals, without zero-point energy, spin–orbit coupling or a Hubbard U. D4 adds an attraction between pairs of atoms, whose strength goes by their elements, their numbers of neighbours and their estimated charges, and a term for triples. For many elements the pairs' strength can change abruptly with the number of neighbours, which put steps of up to 40 meV per atom in the energies of their measured crystals as we scaled the cells. Such steps turned up with Be, Na, Mg, K, Ca, Cr, Mn, Fe, Co, Ni, Rb, Sr, Tc, Ru, Pd, In, Sn, Cs, Ba, Eu, Re, Os, Tl and Pb, though seldom with some of them. Smaller ones, of up to about 7 meV per atom, also turned up with some of the other elements, most often Mo and W."}, "notes": ["The dispersion term of r²SCAN+D4 can change abruptly with an atom's number of neighbours. As we scaled measured crystals' cells, this put steps of up to 11 meV per atom in the energies of some with Rb. We didn't check this crystal or its elements' references for such a step. One could make its cell and energy wrong."], "values": {"volume_Å3_per_atom": 13.48, "density_g_per_cm3": 3.52, "formation_energy_eV_per_atom": -1.121, "band_gap_eV": 4.6, "least_direct_gap_eV": 4.66, "magnetic_order": "none"}, "structure": {"cell": {"a": 5.902, "b": 6.183, "c": 17.728}, "sites": [["Rb", "4a", 0.0152, 0.0238, 0.3327], ["H", "4a", 0.0297, 0.2522, 0.717], ["H", "4a", 0.1469, 0.0429, 0.1378], ["H", "4a", 0.2302, 0.7039, 0.5163], ["Se", "4a", 0.0203, 0.9143, 0.9942], ["Se", "4a", 0.0368, 0.4474, 0.8565], ["O", "4a", 0.0312, 0.446, 0.4127], ["O", "4a", 0.0516, 0.724, 0.8323], ["O", "4a", 0.1755, 0.3241, 0.788], ["O", "4a", 0.2074, 0.5635, 0.5454], ["O", "4a", 0.2407, 0.9008, 0.6777], ["O", "4a", 0.2439, 0.0719, 0.9768]], "relaxed_in": "r²SCAN+D4", "starting_structure": "a measured one from the Crystallography Open Database", "before_relaxation": {"space_group": "P2_12_12_1", "cell": {"a": 5.899, "b": 6.243, "c": 17.909}, "sites": [["Rb", "4a", 0.0121, 0.0163, 0.3322], ["H", "4a", 0.0215, 0.252, 0.7205], ["H", "4a", 0.1486, 0.0346, 0.1354], ["H", "4a", 0.232, 0.7093, 0.5114], ["Se", "4a", 0.0191, 0.9187, 0.9914], ["Se", "4a", 0.0337, 0.4536, 0.855], ["O", "4a", 0.027, 0.4393, 0.4147], ["O", "4a", 0.0588, 0.7203, 0.8285], ["O", "4a", 0.1729, 0.3248, 0.7889], ["O", "4a", 0.2067, 0.5674, 0.5417], ["O", "4a", 0.2417, 0.9059, 0.6752], ["O", "4a", 0.2425, 0.0708, 0.9733]]}}, "measured": ["Measured at an unlisted temperature: a = 5.899 Å, b = 6.243 Å and c = 17.909 Å (Kristallografiya 22, 69, 1977; COD 1530500). The relaxed volume is 1.9% smaller. In the measured cell, the relaxed fractional coordinates put every atom within 0.10 Å of its measured place."], "notes_on_the_results": {"notes": ["Relaxed Rb(H₂SeO₃)(HSeO₃): space group P2_12_12_1, 48 atoms in the primitive cell, 13.48 Å³ per atom, 3.52 g/cm³", "Neighbours: Rb has 8 O at 2.87 to 3.14 Å [1 more O at 3.69 Å]. H1, H2 and H3 have 1 O at 1.01 to 1.03 Å, and face 1 O at 1.51 to 1.59 Å (O–H···O 172 to 176°). Se1 and Se2 have 3 O at 1.65 to 1.78 Å [SeO₃ trigonal pyramid]. O1 and O6 have 1 H at 1.51 to 1.56 Å on another atom, 1 Se at 1.67 to 1.69 Å and 1 Rb at 2.97 to 2.98 Å. O2 and O4 have 1 H at 1.01 to 1.02 Å, 1 Se at 1.77 to 1.78 Å and 1 Rb at 2.87 to 2.99 Å. O3 has 1 H at 1.59 Å on another atom, 1 Se at 1.65 Å and 2 Rb at 2.93 and 3.08 Å. O5 has 1 H at 1.03 Å, 1 Se at 1.77 Å and 2 Rb at 3.09 and 3.14 Å.", "Formation energy: −1.121 eV per atom, from bcc Rb (space group Im-3m), H₂ molecules, trigonal Se (space group P3_121) and O₂ molecules.", "Magnetism: no moments survive from a start with parallel spins.", "Band gap (r²SCAN+D4): 4.60 eV, indirect, from the zone-boundary point k = (0, 0.5, 0) to Γ. The least direct gap is 4.66 eV, at a point near k = (0, 0.47, 0). Here k is in the reciprocal axes of the conventional cell."]}, "run_times": {"this_calculation": ["The learned potential PET-MAD, first guess at the structure, which DFT may not use (48 atoms): 28 s on 4 vCPUs (AMD EPYC).", "r²SCAN+D4 single point, 2 runs (48 atoms): 52 s (72 k-points) and 58 s (18 k-points, spin-polarised) on 16 vCPUs.", "r²SCAN+D4 relaxation (48 atoms, 18 k-points, 10 steps): 51 s on 16 vCPUs (Intel Xeon).", "r²SCAN+D4 single point with band energies, 3 runs (48 atoms, 18 k-points): from 20 s (bands at 7 k-points) to 78 s (bands at 49 k-points) on 16 vCPUs (AMD EPYC), summing to 2.3 min.", "Together these used 81 vCPU-minutes."]}}